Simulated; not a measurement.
{"formula": "BaMgAu4In2", "space_group": "R-3m", "property": "electric field gradients and quadrupole couplings", "method": {"name": "r²SCAN", "program": "dft", "known_error": "These runs use's own PAW data, which differ from the ground state's."}, "notes": ["The gradients are for atoms at rest. Vzz is the tensor's principal value of largest size. A coupling is the size of eQVzz/h, for the isotope's tabulated quadrupole moment Q (Stone, IAEA, INDC(NDS)-0833, 2021). A site's number counts its element's sites in the structure's order.", "Spin–orbit coupling is left out, which can move the gradients at and beside Au and In. In our tests it moved some heavy elements' by next to nothing, and Bi's in Bi₂Se₃ by over half."], "caution": "Some of these results are doubtful; see the notes after them.", "values": {"sites": {"Ba": {"Vzz_1e21_V_per_m2": -2.38, "asymmetry": 0.0, "isotope": "137Ba", "quadrupole_coupling_size_MHz": 13.6, "highest_NQR_line_MHz": 6.8}, "Mg": {"Vzz_1e21_V_per_m2": 0.91, "asymmetry": 0.0, "isotope": "25Mg", "quadrupole_coupling_size_MHz": 4.38, "highest_NQR_line_MHz": 1.31}, "Au1": {"Vzz_1e21_V_per_m2": 1.65, "asymmetry": 0.0, "Vzz_axis": "along c (towards a neighbouring In)", "isotope": "197Au", "quadrupole_coupling_size_MHz": 21.8, "highest_NQR_line_MHz": 10.9}, "Au2": {"Vzz_1e21_V_per_m2": 15.5, "asymmetry": 0.0, "Vzz_axis": "along c (towards a neighbouring Mg)", "isotope": "197Au", "quadrupole_coupling_size_MHz": 205, "highest_NQR_line_MHz": 103}, "In": {"Vzz_1e21_V_per_m2": 2.8, "asymmetry": 0.0, "isotope": "115In", "quadrupole_coupling_size_MHz": 52.4, "highest_NQR_line_MHz": 8.73}}}, "structure": {"cell": {"a": 4.687, "c": 29.342}, "sites": [["Ba", "3a", 0, 0, 0], ["Mg", "3b", 0, 0, 0.5], ["Au", "6c", 0, 0, 0.1407], ["Au", "6c", 0, 0, 0.4043], ["In", "6c", 0, 0, 0.2393]], "relaxed_in": "r²SCAN", "starting_structure": "a calculated one from the Alexandria database"}, "ground_state": {"method": "r²SCAN", "program": "dft", "energy_above_hull_meV_per_atom": 61, "magnetic_order": "none"}, "notes_on_the_results": {"notes": ["At Au1, a coarser mesh of k-points changes the gradient by 14%.", "By Löwdin's projections in the DFT code, Au1's d orbitals hold 9.75 electrons, and dxy + dx²−y² − (dxz + dyz)/2 − dz² is +0.01, with z along the axis of Vzz; Au2's d orbitals hold 9.70 electrons, and dxy + dx²−y² − (dxz + dyz)/2 − dz² is −0.04, with z along the axis of Vzz. These counts move charge from anions to cations, so they compare only between sites with like neighbours, and to about 0.03 electron. A positive imbalance makes Vzz more positive, but uneven p orbitals, which aren't counted, often outweigh it.", "The gradient at Au1 and Au2 is less sure than the known error says. Those of linear gold(I) were 11 to 38% too small, and those of square-planar gold(III) up to 1.9 mm/s off, most of all where the measured one is near zero.", "At Ba, Mg and In, a coarser mesh of k-points may change the gradient by up to a quarter, or by 0.04 × 10²¹ V/m² where it is small."]}, "run_times": {"this_property": ["r²SCAN single point with electric field gradients (8 atoms, 2,700 k-points): 84 s on 4 vCPUs (Intel Xeon).", "r²SCAN single point with electric field gradients on a coarser k-mesh as a check (8 atoms, 1,323 k-points): 49 s on 4 vCPUs (Intel Xeon).", "r²SCAN single point (8 atoms, 578 k-points): 25 s on 4 vCPUs (AMD EPYC).", "Together these used 11 vCPU-minutes."]}}